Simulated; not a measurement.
{"formula": "Ti2GaB2", "space_group": "Cmmm", "property": "Bader charges", "method": {"name": "r²SCAN, with Bader's analysis of the density", "program": "our DFT code", "known_error": "In our tests on over 100 crystals, our DFT code's and VASP's mean charges of an element differed by 0.01 e in the median, and by about 0.3 e at most, in perchlorates, where our DFT code's match a calculation with all the electrons."}, "notes": ["A Bader charge is not an oxidation state: in a salt it's usually smaller, and in an alloy it also counts how the atoms share the space.", "Our own script averages the atoms' charges, and gives any maximum of the density on a bond between two like atoms of a non-metal or metalloid to those atoms.", "Electrons between the atoms, as in an electride, count as an atom's unless the density has a maximum there."], "structure": {"cell": {"a": 3.03, "b": 11.13, "c": 3.316}, "sites": [["Ti", "4i", 0, 0.1417, 0], ["Ga", "2c", 0.5, 0, 0.5], ["B", "4j", 0, 0.2882, 0.5]], "relaxed_in": "r²SCAN", "starting_structure": "a calculated one from the Open Quantum Materials Database"}, "values": {"mean_charges_e": {"Ti": 1.36, "Ga": -0.61, "B": -1.05}, "mean_basin_volumes_Å3": {"Ti": 9.5, "Ga": 17.1, "B": 9.9}}, "ground_state": {"method": "r²SCAN", "program": "our DFT code", "energy_above_hull_meV_per_atom": 69, "magnetic_order": "none"}, "run_times": {"this_property": ["Our DFT code, r²SCAN single point with Bader charges (5 atoms, 1,728 k-points): 17 s on 4 vCPUs (Intel Xeon)."]}}